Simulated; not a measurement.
{"formula": "TiPdIn2", "space_group": "P4/mmm", "property": "relaxed structure and formation energy", "method": {"name": "r²SCAN", "program": "dft", "known_error": "On alloys and other crystals with few anions or none in our tests, it missed measured formation enthalpies by 0.05 eV per atom and volumes by 1.5% on average. Its competing phases and elements may have used any of our builds. Put on one zero, their energies agreed within 0.13 meV per atom in nine of ten, but about one magnetic run in fifty ended in another state."}, "notes": ["A learned potential took the relaxation's first steps, and DFT finished it. No distortion of lower symmetry was looked for, except any that an order of spins or orbitals brings, so the crystal may be unstable against one.", "The hull is built from a list of measured and predicted phases of these elements, in the same method. Most of those were relaxed by a learned potential and then loosely by DFT, which in a few left the potential's cell as it was.", "In our tests the cohesive energies of 22 transition metals missed by 0.4 eV per atom on average, and a compound carries its elements' errors in proportion.", "The states at the Fermi level are averaged over about 0.1 eV.", "The formation energy is relative to ω-Ti (lower in r²SCAN than its usual form), fcc Pd (ferromagnetic in r²SCAN, unlike the real metal; the moments lower that metal by about 10 meV per Pd atom) and tetragonal In.", "Our list of phases has no other structure of this formula, so none was compared."], "caution": "Some of these results are doubtful; see the notes after them.", "structure": {"cell": {"a": 3.125, "c": 7.496}, "sites": [["Ti", "1a", 0, 0, 0], ["Pd", "1b", 0, 0, 0.5], ["In", "2h", 0.5, 0.5, 0.2661]], "relaxed_in": "r²SCAN", "before_relaxation": {"source": "a calculated one from the Alexandria database", "space_group": "P4/mmm", "cell": {"a": 3.14, "c": 7.55}, "sites": [["Ti", "1a", 0, 0, 0], ["Pd", "1b", 0, 0, 0.5], ["In", "2h", 0.5, 0.5, 0.2635]]}}, "values": {"formation_energy_eV_per_atom": -0.411, "energy_above_hull_meV_per_atom": 36, "cohesive_energy_eV_per_atom": 3.81, "band_gap_eV": 0.0, "states_at_fermi_level_per_eV_per_atom": 0.41, "unenhanced_sommerfeld_coefficient_mJ_per_K2_per_mol_of_atoms": 0.98, "density_g_per_cm3": 8.71, "volume_Å3_per_atom": 18.31, "magnetic_order": "antiferromagnetic", "kind_of_order_is_decided_in_this_method": true, "net_moment_μB_per_formula_unit": 0.0, "dimensions_of_bonding": 3, "is_polar": false, "nearest_neighbours_Å": {"Pd–In": 2.82, "Ti–In": 2.98}, "neighbours": {"Ti": "8 In at 2.98 Å and 4 Ti at 3.13 Å [cuboctahedron]", "Pd": "8 In at 2.82 Å and 4 Pd at 3.13 Å [distorted cuboctahedron]", "In": "4 Pd at 2.82 Å, 4 Ti at 2.98 Å and 4 In at 3.13 Å"}, "shortest_distances_of_other_pairs_Å": {"Ti–Pd": 3.75}, "lowest_mixture_of_other_formulas": [{"formula": "Pd2In3", "space_group": "P-3m1", "share_of_atoms": 0.417, "formation_energy_eV_per_atom": -0.556, "structure_is_from": "the Materials Project"}, {"formula": "Ti3Pd2In3", "space_group": "P-62m", "share_of_atoms": 0.333, "formation_energy_eV_per_atom": -0.451, "structure_is_from": "OQMD"}, {"formula": "TiIn", "space_group": "P4/mmm", "share_of_atoms": 0.25, "formation_energy_eV_per_atom": -0.263, "structure_is_from": "the Materials Project"}], "energy_above_that_mixture_meV_per_atom": 36}, "notes_on_the_results": {"notes": ["Only some starts reach its moments, and DFT often gives such a metal moments that the real one lacks, so this one's may not be real."]}, "run_times": {"relaxation_and_ground_state": ["The learned potential PET-MAD, first guess at the structure, which DFT may not use (4 atoms): 12 s on 4 vCPUs (Intel Xeon).", "r²SCAN single point, 13 runs: from 6 s (4 atoms, 432 k-points, light settings) to 18 s (8 atoms, 256 k-points, spin-polarised, light settings) on 4 vCPUs (AMD EPYC), summing to 2.0 min.", "r²SCAN single point (8 atoms, 1,728 k-points, spin-polarised): 21 s on 16 vCPUs (AMD EPYC).", "r²SCAN relaxation, 4 runs (4 atoms, 486 k-points, spin-polarised): from 13 s (5 steps) to 18 s (6 steps) on 4 vCPUs (AMD EPYC), summing to 63 s.", "r²SCAN relaxation, 3 runs (6 steps): from 12 s (4 atoms, 2,700 k-points) to 14 s (4 atoms, 3,456 k-points) on 16 vCPUs (AMD EPYC), summing to 40 s.", "r²SCAN single point with band energies (8 atoms, 1,728 k-points, bands at 172 k-points, spin-polarised): 30 s on 16 vCPUs (AMD EPYC).", "Together these used 37 vCPU-minutes."]}}